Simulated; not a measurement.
{"formula": "Zn4Mn5Te3O18", "space_group": "C2/c", "property": "relaxed structure and formation energy", "method": {"name": "r²SCAN+U (U = 1.7 eV on Mn)", "program": "dft", "known_error": "On oxides and halides with a U in our tests, it missed measured formation enthalpies by 0.03 eV per atom and volumes by 1% on average. Its competing phases and elements may have used any of our builds. Put on one zero, their energies agreed within 0.13 meV per atom in nine of ten, but about one magnetic run in fifty ended in another state."}, "notes": ["The values with spin–orbit coupling rest on a further run, with no atom moved and the spins started along c. All the others leave it out.", "The hull is built from a list of measured and predicted phases of these elements, in the same method. Most of those were relaxed by a learned potential and then loosely by DFT, which in a few left the potential's cell as it was.", "The energies of the metals with a U, and of O₂, F₂ and Cl₂, each have a shift that is fitted to measured formation enthalpies.", "A label such as Zn1 counts that element's sites, in the structure's order.", "The formation energy is relative to hcp Zn, Mn's fitted energy, trigonal Te and O₂'s fitted energy.", "Our list of phases has no other structure of this formula, so none was compared.", "The relaxed crystal is itself among the listed phases, one from the Materials Project.", "In our tests on oxides of divalent Mn or Ni, the gap in r²SCAN with a U was mostly too narrow, by up to 1.8 eV.", "r²SCAN+U can choose the wrong magnetic order, or give one to a crystal that really has none."], "structure": {"cell": {"a": 15.109, "b": 8.926, "c": 10.547, "beta": 92.43}, "sites": [["Zn", "8f", 0.0271, 0.3513, 0.054], ["Zn", "8f", 0.2037, 0.1445, 0.9257], ["Mn", "4e", 0, 0.8006, 0.25], ["Mn", "8f", 0.1408, 0.1365, 0.253], ["Mn", "8f", 0.1592, 0.2738, 0.5562], ["Te", "4a", 0, 0, 0], ["Te", "8f", 0.1634, 0.4981, 0.3052], ["O", "8f", 0.0715, 0.0294, 0.6519], ["O", "8f", 0.0755, 0.1629, 0.9444], ["O", "8f", 0.0668, 0.159, 0.4242], ["O", "8f", 0.0792, 0.4898, 0.4403], ["O", "8f", 0.1019, 0.3479, 0.2052], ["O", "8f", 0.1016, 0.3455, 0.7172], ["O", "8f", 0.2247, 0.3371, 0.3902], ["O", "8f", 0.2402, 0.3548, 0.8968], ["O", "8f", 0.2517, 0.4869, 0.6745]], "relaxed_in": "r²SCAN+U (U = 1.7 eV on Mn)", "before_relaxation": {"source": "a calculated one from the Materials Project", "space_group": "C2/c", "cell": {"a": 15.284, "b": 9.034, "c": 10.792, "beta": 93.01}, "sites": [["Zn", "8f", 0.0307, 0.3544, 0.0529], ["Zn", "8f", 0.202, 0.1443, 0.9271], ["Mn", "4e", 0, 0.8055, 0.25], ["Mn", "8f", 0.1409, 0.138, 0.2595], ["Mn", "8f", 0.1608, 0.2906, 0.5558], ["Te", "4a", 0, 0, 0], ["Te", "8f", 0.1639, 0.4973, 0.305], ["O", "8f", 0.066, 0.0196, 0.6567], ["O", "8f", 0.0733, 0.1701, 0.9486], ["O", "8f", 0.0755, 0.1514, 0.4333], ["O", "8f", 0.0815, 0.4828, 0.444], ["O", "8f", 0.0994, 0.3479, 0.2087], ["O", "8f", 0.101, 0.3448, 0.7195], ["O", "8f", 0.2262, 0.3354, 0.3878], ["O", "8f", 0.2412, 0.3543, 0.8958], ["O", "8f", 0.2494, 0.4873, 0.6719]]}}, "values": {"formation_energy_eV_per_atom": -1.68, "energy_above_hull_meV_per_atom": 24, "band_gap_eV": 1.02, "gap_is_direct": true, "least_direct_gap_eV": 1.02, "density_g_per_cm3": 5.64, "volume_Å3_per_atom": 11.84, "magnetic_order": "antiferromagnetic", "kind_of_order_is_decided_in_this_method": true, "net_moment_μB_per_formula_unit": 0.0, "formation_energy_with_spin_orbit_eV_per_atom": -1.673, "band_gap_with_spin_orbit_eV": 1.02, "dimensions_of_bonding": 3, "is_polar": false, "nearest_neighbours_Å": {"Te–O": 1.9, "Zn–O": 1.9, "Mn–O": 2.03}, "neighbours": {"Zn1": "5 O at 1.92 to 2.25 Å [ZnO₅ square pyramid]", "Zn2": "4 O at 1.90 to 2.02 Å [ZnO₄ tetrahedron, angles 92 to 120°]", "Mn1": "6 O (2 at 2.06, 2 at 2.15 and 2 at 2.33 Å) [MnO₆ octahedron, uneven bonds, angles 73 to 106°]", "Mn2": "6 O (4 at 2.03 to 2.17 and 2 at 2.44 to 2.60 Å) [MnO₆ octahedron, uneven bonds, angles 68 to 114°]", "Mn3": "7 O (4 at 2.04 to 2.18 and 3 at 2.56 to 2.76 Å)", "Te1 and Te2": "6 O at 1.90 to 1.98 Å [TeO₆ octahedron, angles 84 to 96°]", "O1 and O7": "1 Te at 1.91 Å and 3 Mn (2 at 2.07 to 2.15 and 1 at 2.60 to 2.76 Å)", "O2, O4 and O8": "1 Te at 1.95 to 1.98 Å, 2 Zn at 1.96 to 2.18 Å and 1 Mn at 2.33 to 2.56 Å", "O3": "1 Te at 1.93 Å, 2 Mn at 2.17 and 2.18 Å and 1 Zn at 2.25 Å", "O5": "1 Zn at 1.92 Å, 1 Te at 1.92 Å and 1 Mn at 2.03 Å", "O6": "1 Te at 1.90 Å and 2 Mn at 2.04 and 2.06 Å", "O9": "1 Zn at 1.90 Å, 1 Te at 1.96 Å and 2 Mn at 2.08 and 2.64 Å"}, "shortest_distances_of_other_pairs_Å": {"Zn–Zn": 2.79, "Mn–Mn": 3.07, "Zn–Mn": 3.08}, "lowest_mixture_of_other_formulas": [{"formula": "ZnMn2O4", "space_group": "I4_1/amd", "share_of_atoms": 0.365, "formation_energy_eV_per_atom": -1.969, "structure_is_from": "the Materials Project"}, {"formula": "Mn2Te3O8", "space_group": "C2/c", "share_of_atoms": 0.271, "formation_energy_eV_per_atom": -1.505, "structure_is_from": "the Materials Project"}, {"formula": "Zn3TeO6", "space_group": "C2/c", "share_of_atoms": 0.271, "formation_energy_eV_per_atom": -1.561, "structure_is_by_analogy": true}, {"formula": "Mn2TeO6", "space_group": "P312", "share_of_atoms": 0.094, "formation_energy_eV_per_atom": -1.665, "structure_is_from": "our own calculations"}], "energy_above_that_mixture_meV_per_atom": 24}, "notes_on_the_results": {"notes": ["DFT reaches this structure both by itself and after a learned potential has taken the relaxation's first steps. No distortion of lower symmetry was looked for, except any that an order of spins or orbitals brings, so the crystal may be unstable against one.", "Through its 5 O, Zn1 shares edges with 1 Zn, 1 Mn and 1 Te, and corners with 1 Zn (Zn–O–Zn 118°), 4 Mn and 3 Te. Through its 4 O, Zn2 shares an edge with 1 Zn, and corners with 1 Zn (Zn–O–Zn 118°), 5 Mn and 4 Te. Through its 6 O, Mn1 shares edges with 2 Mn and 2 Te, and corners with 4 Zn, 2 Mn (Mn–O–Mn 121°) and 2 Te. Through its 6 O, Mn2 shares edges with 2 Mn and 2 Te, and corners with 5 Zn, 2 Mn (Mn–O–Mn 121°) and 2 Te. Through its 7 O, Mn3 shares edges with 1 Zn, 4 Mn and 3 Te, and corners with 2 Zn, 1 Mn and 1 Te. Through its 6 O, Te1 shares edges with 2 Zn and 4 Mn, and corners with 2 Zn and 4 Mn. Through its 6 O, Te2 shares edges with 4 Mn, and corners with 6 Zn and 2 Mn.", "Occupations of the d shells' natural orbitals, out of 1 for each spin, with U = 1.7 eV on Mn: Mn1, majority 1.00 × 2, 0.99 × 2, 0.98 and minority 0.10, 0.07, 0.04, 0.03 × 2; Mn2, majority 1.00, 0.99 × 4 and minority 0.09, 0.07, 0.05, 0.03, 0.02; Mn3, majority 1.00 × 2, 0.99 × 2, 0.98 and minority 0.09, 0.06, 0.05, 0.03 × 2.", "The band gap is direct, at Γ. The valence bands are as high at the zone-boundary point k = (1, 0, −0.5), to within 0.01 eV. Here k is in the reciprocal axes of the conventional cell."]}, "run_times": {"relaxation_and_ground_state": ["The learned potential PET-OMat, first guess at the structure, which DFT may not use (60 atoms): 16 s on 4 vCPUs (AMD EPYC).", "r²SCAN+U single point, 90 runs (spin-polarised): from 22 s (60 atoms, 18 k-points) to 2.0 min (60 atoms, 60 k-points) on 16 vCPUs, summing to 86 min.", "r²SCAN+U relaxation, 4 runs (60 atoms, spin-polarised): from 47 s (18 k-points, 6 steps) to 4.3 min (60 k-points, 5 steps) on 16 vCPUs (AMD EPYC), summing to 9.0 min.", "r²SCAN+U search for the lowest filling of the orbitals (60 atoms, 4 k-points, spin-polarised, light settings): 4.4 min on 4 vCPUs (AMD EPYC).", "r²SCAN+U single point with band energies, 3 runs (60 atoms, spin-polarised): from 45 s (16 k-points, bands at 10 k-points) to 4.3 min (60 k-points, bands at 20 k-points) on 16 vCPUs, summing to 8.5 min.", "r²SCAN+U+SOC single point with band energies (60 atoms, 16 k-points, bands at 10 k-points): 2.5 min on 16 vCPUs (AMD EPYC).", "Together these used 29 vCPU-hours."]}}